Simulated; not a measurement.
{"formula": "Cs2UHfS6", "space_group": "R-3m", "property": "electric field gradients and quadrupole couplings", "method": {"name": "r²SCAN+rVV10", "program": "dft", "known_error": "In our tests on 74 crystals, 83 quadrupole couplings of various elements lay typically 10% from the measured ones, and within 25% four times in five, though small ones can be far off."}, "notes": ["The gradients are for atoms at rest. Vzz is the tensor's principal value of largest size. A coupling is the size of eQVzz/h, for the isotope's tabulated quadrupole moment Q (Stone, IAEA, INDC(NDS)-0833, 2021). A site's number counts its element's sites in the structure's order.", "Spin–orbit coupling is left out, which can move the gradients at and beside U and Hf. In our tests it moved some heavy elements' by next to nothing, and Bi's in Bi₂Se₃ by over half.", "The remaining notes are on the crystal's structure and ground state.", "The ground state's two gaps alone don't show whether spin–orbit coupling has inverted the bands.", "With spin–orbit coupling a gap in r²SCAN+rVV10 is usually too narrow, unless the bands are inverted, so it needn't be nearer the real one than the gap without."], "caution": "The crystal's structure or ground state is in some doubt; see the notes after the results.", "structure": {"cell": {"a": 7.325, "c": 36.439}, "sites": [["Cs", "6c", 0, 0, 0.1271], ["Cs", "6c", 0, 0, 0.2884], ["U", "3a", 0, 0, 0], ["U", "3b", 0, 0, 0.5], ["Hf", "6c", 0, 0, 0.409], ["S", "18h", 0.1539, 0.8461, 0.455], ["S", "18h", 0.1643, 0.8357, 0.0401]], "relaxed_in": "r²SCAN+rVV10", "starting_structure": "a calculated one from the Alexandria database"}, "values": {"sites": {"Cs1": {"Vzz_1e21_V_per_m2": 3.18, "asymmetry": 0.0, "isotope": "133Cs", "quadrupole_coupling_size_MHz": 0.264, "highest_NQR_line_MHz": 0.057}, "Cs2": {"Vzz_1e21_V_per_m2": 1.16, "asymmetry": 0.0, "isotope": "133Cs", "quadrupole_coupling_size_MHz": 0.096, "highest_NQR_line_MHz": 0.021}, "U1": {"Vzz_1e21_V_per_m2": null}, "U2": {"Vzz_1e21_V_per_m2": null}, "Hf": {"Vzz_1e21_V_per_m2": -3.71, "asymmetry": 0.0, "isotope": "177Hf", "quadrupole_coupling_size_MHz": 302, "highest_NQR_line_MHz": 64.7}, "S1": {"Vzz_1e21_V_per_m2": 2.54, "asymmetry": 0.48, "Vzz_axis": "towards a neighbouring Hf", "isotope": "33S", "quadrupole_coupling_size_MHz": 4.27, "highest_NQR_line_MHz": 2.21}, "S2": {"Vzz_1e21_V_per_m2": 0.88, "asymmetry": 0.66, "Vzz_axis": "at 31° to its shortest bond (to Hf)", "isotope": "33S", "quadrupole_coupling_size_MHz": 1.48, "highest_NQR_line_MHz": 0.794}}}, "ground_state": {"method": "r²SCAN+rVV10", "program": "dft", "energy_above_hull_meV_per_atom": 12, "magnetic_order": "none"}, "notes_on_the_results": {"notes": ["In 10²¹ V/m², Vzz comes out as +2.48 (asymmetry 0.00) at U1 and −45.5 (asymmetry 0.00) at U2. That isn't given as a value, since the f shell may be partly filled, and this calculation can't be relied on for which of its orbitals are filled.", "By Löwdin's projections, S1's p orbital along the axis of Vzz holds 1.48 electrons, and the two across it 1.49 each on average; S2's p orbital along the axis of Vzz holds 1.46 electrons, and the two across it 1.52 each on average. These counts move charge from anions to cations, so they compare only between sites with like neighbours, and to about 0.03 electron. In our tests an imbalance of under 0.2 electron followed the gradient poorly.", "The remaining notes are on the crystal's structure and ground state.", "In r²SCAN+rVV10, a gap as narrow as this crystal's is often half the real one, or less."]}, "run_times": {"this_property": ["r²SCAN+rVV10 single point with electric field gradients (20 atoms, 75 k-points): 25 s on 16 vCPUs (Intel Xeon).", "r²SCAN+rVV10 single point (20 atoms, 75 k-points): 29 s on 16 vCPUs (Intel Xeon).", "Together these used 14 vCPU-minutes."]}}